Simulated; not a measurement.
{"formula": "C9H19NO7", "space_group": "P1", "property": "effective masses", "method": {"name": "r²SCAN+rVV10 without spin–orbit coupling or phonons, as the bare bands' conductivity masses, averaged over each edge's carriers at 300 K", "program": "The DFT code and BoltzTraP2 26.3.1"}, "notes": ["A carrier's mass is the harmonic mean over directions.", "The distance to the next band is the least at one k-point, among the states within 0.1 eV of the edge.", "A density-of-states mass gives the effective density of states at 300 K, and can lie under the conductivity mass where a band isn't parabolic.", "Values are capped at 50 mₑ. A heavier mass is only rough, and the interpolation's noise can make it far too light.", "Coordinates of k are in the reciprocal axes of the conventional cell.", "The remaining notes are on the crystal's structure and ground state.", "In a crystal of molecules, the gap in r²SCAN+rVV10 was typically 35 to 45% narrower than by G₀W₀ in our tests."], "values": {"electron_mass_mₑ": 14, "electron_masses_by_direction_mₑ": {"at 11° from the normal to the bc plane": 6.7, "along b": 21, "at 2° from the normal to the ab plane": "over 50"}, "electron_density_of_states_mass_mₑ": 13, "effective_density_of_conduction_states_at_300_K_per_cm3": 1.2e+21, "conduction_bottom_at": "near k = (0.01, −0.12, 0.2)", "distance_to_the_next_conduction_band_eV": 0.66, "hole_mass_mₑ": 26, "hole_masses_by_direction_mₑ": {"at 16° from the normal to the bc plane": 14, "at 13° from [1−11]": 31, "at 7° from [011]": "over 50"}, "hole_density_of_states_mass_mₑ": 15, "effective_density_of_valence_states_at_300_K_per_cm3": 1.5e+21, "valence_top_at": "zone-boundary point k = (0, 0.5, 0)", "distance_to_the_next_valence_band_eV": 0.08}, "structure": {"cell": {"a": 6.147, "b": 6.681, "c": 7.371, "alpha": 95.43, "beta": 100.37, "gamma": 107.84}, "sites": [["C", "1a", 0, 0, 0], ["C", "1a", 0.0012, 0.3307, 0.4866], ["C", "1a", 0.0071, 0.6296, 0.9623], ["C", "1a", 0.1598, 0.0926, 0.8749], ["C", "1a", 0.1781, 0.5099, 0.4262], ["C", "1a", 0.5808, 0.1468, 0.4765], ["C", "1a", 0.6958, 0.7172, 0.0812], ["C", "1a", 0.7084, 0.718, 0.7528], ["C", "1a", 0.751, 0.313, 0.3947], ["H", "1a", 0.0196, 0.3724, 0.6377], ["H", "1a", 0.1024, 0.0149, 0.1401], ["H", "1a", 0.069, 0.0609, 0.7282], ["H", "1a", 0.1163, 0.6691, 0.1027], ["H", "1a", 0.1174, 0.6653, 0.8617], ["H", "1a", 0.1833, 0.1649, 0.4041], ["H", "1a", 0.217, 0.2661, 0.9208], ["H", "1a", 0.2773, 0.821, 0.4318], ["H", "1a", 0.4399, 0.0691, 0.7979], ["H", "1a", 0.5673, 0.1579, 0.1482], ["H", "1a", 0.6056, 0.5491, 0.7254], ["H", "1a", 0.5748, 0.8066, 0.0595], ["H", "1a", 0.6047, 0.5464, 0.0571], ["H", "1a", 0.5966, 0.8168, 0.7423], ["H", "1a", 0.7262, 0.465, 0.4362], ["H", "1a", 0.8029, 0.7665, 0.2227], ["H", "1a", 0.8231, 0.7519, 0.6549], ["H", "1a", 0.8939, 0.4641, 0.9344], ["H", "1a", 0.8764, 0.086, 1.0075], ["O", "1a", 0.0374, 0.1355, 0.4459], ["O", "1a", 0.1567, 0.696, 0.4742], ["O", "1a", 0.3232, 0.4775, 0.3445], ["O", "1a", 0.3563, 0.0205, 0.8968], ["O", "1a", 0.4233, -0.0012, 0.3598], ["O", "1a", 0.6069, 0.1732, 0.6503], ["O", "1a", 0.7168, 0.2702, 0.1998], ["N", "1a", 0.8543, 0.7664, 0.9467]], "relaxed_in": "r²SCAN+rVV10", "starting_structure": "a measured one from the Crystallography Open Database"}, "ground_state": {"method": "r²SCAN+rVV10", "program": "dft", "energy_above_hull_meV_per_atom": 165, "magnetic_order": "none"}, "notes_on_the_results": {"notes": ["Electrons, whose edge lies at a point near k = (0.01, −0.12, 0.2): 6.65 mₑ at 11° from the normal to the bc plane, 20.8 along b and 85 at 2° from the normal to the ab plane, with a harmonic mean of 14.3. Their density-of-states mass, with all bands and valleys, is 13.2 mₑ. At the edge's own wavevector, the next band lies 0.76 eV higher. Among the states within 0.1 eV of the edge, that vertical distance falls to about 0.66 eV.", "Holes, whose edge lies at the zone-boundary point k = (0, 0.5, 0): 14.0 mₑ at 16° from the normal to the bc plane, 31.2 at 13° from [1−11] and 85 at 7° from [011], with a harmonic mean of 26.0. Their density-of-states mass, with all bands and valleys, is 15.4 mₑ. At the edge's own wavevector, the next band lies 0.13 eV lower. Among the states within 0.1 eV of the edge, that vertical distance falls to about 0.08 eV."], "on_the_method": {"known_error": "We have no test on crystals of molecules or on bands as narrow as its electrons' and holes', whose masses depend strongly on the functional, and whose real carriers often hop as small polarons."}}, "run_times": {"this_property": ["r²SCAN+rVV10 single point with band energies, 5 runs (36 atoms, 36 k-points): from 9 s (bands at 1 k-point) to 34 s (bands at 320 k-points) on 16 vCPUs (Intel Xeon), summing to 1.9 min.", "BoltzTraP2, band interpolation and Boltzmann transport (36 atoms, 5 bands, 248 irreducible k-points): 5 s on 4 vCPUs (AMD EPYC).", "Together these used 32 vCPU-minutes."]}}